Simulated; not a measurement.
{"material": "HfO2 with Ho on 18.8% of the cation sites and compensating vacancies on 4.69% of the O sites, stress-free", "series": ["HfO2 with 6 X on cation sites and 3 anion vacancies, in a cell of 32 formula units, stress-free: the element X changes", "Fluorite oxides with 6 Ho on cation sites and 3 anion vacancies, in a cell of 32 formula units, stress-free: the host changes", "HfO2 with 2n Ho on cation sites and n anion vacancies, in a cell of 32 formula units, stress-free: the number n changes"], "method": "Plane-wave PAW DFT in our DFT code, with static nuclei, in a neutral periodic cell of 32 formula units, Hf26Ho6O61. Structures were searched with the learned potential PET-MAD, which also proposed the steps, and relaxed on r²SCAN+rVV10's forces at the k-point (¼, ¼, ¼). Values in r²SCAN, PBEsol and LDA are each relaxed again in that functional, on its own lattice, and HSE06's are single points on the r²SCAN+rVV10 structures. Energies, gaps and charges are taken on four k-points that include Γ, after a search for lower electronic states, which also tries spin in the main method, and in the others if the gap is narrow. A gap is between the last filled and the first empty level there, a defect's included. The smooth cutoff is centred at 570 eV, or 510 eV in HSE06. The cell's edges are free and its angles held, but for the monoclinic phase's own. The polar phase's long axis is a, its polar and spacer layers alternate along b, and its polar axis is c. Space groups are those of the pure oxides. Each phase was tested for a plateau by relaxing its atoms further, towards 0.001 eV/Å, and then its cell if they moved, and any fall of over 0.5 meV per formula unit was kept. The cations are in one fixed quasi-random arrangement. The 4f shell of Ho is held in the core. Coordinations are Hoppe's effective ones, with their weighted bond lengths. PET-MAD tried each compensating vacancy or guest anion on each site in turn, separately in each stress-free phase. With several such vacancies that reaches only a few of their arrangements, so a phase's lowest one may lie several to tens of meV per formula unit under the one that is given. The search for the tetragonal phase leans against forms in which Hf and Zr lose their eighth bond, and of two searches for a sevenfold phase, one that keeps it whole is preferred to one that half collapses. Two cells' levels are lined up by the mean electrostatic potential at their O atoms. There is no vibrational, surface or interface energy.", "known_errors": ["The checks against measurements give mean differences, for r²SCAN+rVV10 unless another method is named. Our marks were set beforehand. A value's is in brackets, and changes between compositions or stresses have to be within 50% of their size, with 80% going the right way.", "The polar phase's lattice constants, against measured ones of HfO2 with Ce, Y or Zr and of ZrO2: 0.6% off on 16 values (mark 1%). This met our marks.", "The HSE06 gap, against a film of Hf0.5Zr0.5O2: 6% too high on 1 value (mark 10%). This met our marks.", "The tetragonal phase's energy over the monoclinic's at 0 K, against the heats of that change in hot HfO2 and ZrO2: 28% too high on 2 values (mark 30%); the change is 98% off. This missed our marks.", "Whether the dopants with which one lab found a high remanent polarisation (Y, La, Sr, Ba, Nd, Sm and Er) favour polar over monoclinic HfO2, at 6.25%, more than those with a low one (Al, Ga, In, Mg, Co and Ni): 42 of 42 pairs go the right way. This met our marks. The order within either group wasn't tested.", "Which way HfO2's phases move with more Y, Sr, Ba, Mg or Ce, against experiment: 5 of 6 go the right way. This met our marks. The wrong one is Mg's.", "Other dopants weren't checked, nor the effects of vacancies or strain.", "VASP's r²SCAN+rVV10 differs by 6% on 23 energies (of 36 meV per formula unit on average).", "In undoped crystals, on 33 energies (of 47 meV per formula unit on average), the differences from the RPA are 6% for r²SCAN+rVV10, 33% for r²SCAN, 13% for PBEsol, 35% for LDA and 50% for HSE06.", "A doped cell's stress-free phases are searched twice, the second time harder. So a lower form may remain.", "Another quasi-random arrangement of the dopants changed 84 energies between phases by 24% on average, and 28 meV per formula unit at most."], "doubts": ["Some of these results are doubtful; see the notes after them."], "energy_over_the_polar_phase_meV_per_formula_unit": {"monoclinic (P2₁/c)": {"r²SCAN+rVV10": -1.1, "r²SCAN": -19.2, "PBEsol": -16.9, "HSE06": -26.5, "methods_agree_on_the_sign": "too close to tell among these, but the polar phase isn't kept in LDA"}, "antipolar orthorhombic (Pbca)": {"r²SCAN+rVV10": 1.3, "r²SCAN": 1.1, "PBEsol": 2.7, "HSE06": 4.2, "methods_agree_on_the_sign": "too close to tell among these, but the polar phase isn't kept in LDA"}, "tetragonal (P4₂/nmc)": {"r²SCAN+rVV10": -52.5, "r²SCAN": -47.3, "PBEsol": -47.4, "HSE06": -49.1, "methods_agree_on_the_sign": "yes among these, but the polar phase isn't kept in LDA"}}, "lowest_of_these": {"r²SCAN+rVV10": "tetragonal", "r²SCAN": "tetragonal", "PBEsol": "tetragonal", "HSE06": "tetragonal"}, "r²SCAN+rVV10_over_the_polar_phase_in_two_other_quasi_random_arrangements_searched_once_meV_per_formula_unit": [{"monoclinic": -25.0, "antipolar": -46.5, "tetragonal": -94.6}, {"monoclinic": -13.7, "antipolar": -29.4, "tetragonal": -65.6}], "changes": {"from": "HfO2, stress-free", "the monoclinic (P2₁/c) phase's energy over the polar phase's, in meV per formula unit": {"r²SCAN+rVV10": 43.1, "r²SCAN": 42.5, "PBEsol": 43.9, "HSE06": 42.8, "methods_agree_on_the_sign": "yes among these, but the polar phase isn't kept in LDA"}, "the antipolar orthorhombic (Pbca) phase's energy over the polar phase's, in meV per formula unit": {"r²SCAN+rVV10": 21.1, "r²SCAN": 17.1, "PBEsol": 19.4, "HSE06": 17.6, "methods_agree_on_the_sign": "yes among these, but the polar phase isn't kept in LDA"}, "the tetragonal (P4₂/nmc) phase's energy over the polar phase's, in meV per formula unit": {"r²SCAN+rVV10": -133.8, "r²SCAN": -130.0, "PBEsol": -122.7, "HSE06": -126.3, "methods_agree_on_the_sign": "yes among these, but the polar phase isn't kept in LDA"}, "the polar phase's gap, in eV": {"r²SCAN+rVV10": -0.6, "r²SCAN": -0.54, "PBEsol": -0.47, "HSE06": -0.6, "methods_agree_on_the_sign": "yes among these, but the polar phase isn't kept in LDA"}, "the polar phase's last filled and first empty levels, in eV": {"HSE06": [0.04, -0.56]}}, "phases": {"polar orthorhombic (Pca2₁)": {"search": "PET-MAD relaxed 507 starts, of which 130 kept this phase, and r²SCAN+rVV10 refined 9.", "r²SCAN+rVV10": {"a_b_c_A": [5.207, 5.096, 5.12], "volume_per_cation_site_A3": 33.96, "by_element": {"Ho": {"coordination": 7.0, "bond_A": 2.301, "bader_charge_e": 2.21}, "Hf": {"coordination": 6.5, "bond_A": 2.126, "bader_charge_e": 2.72}, "O": {"coordination": 3.4, "bond_A": 2.149, "bader_charge_e": -1.38}}, "mean_anion_shifts_from_fluorite_A": {"tetragonal_along_a": 0.237, "polar_along_c": 0.167, "antipolar_along_c": 0.167}, "rms_shift_from_the_pure_phase_A": 0.31}, "r²SCAN": {"a_b_c_A": [5.225, 5.108, 5.133]}, "PBEsol": {"a_b_c_A": [5.201, 5.092, 5.116]}, "gap_eV": {"r²SCAN+rVV10": 4.38, "r²SCAN": 4.44, "PBEsol": 3.91, "HSE06": 5.54}, "lowest_sites_found": [{"what": "anion vacancy", "bonded_sites": ["Hf", "Ho", "Ho"], "nearest_dopant_A": 2.0, "nearest_vacancy_A": 6.4}, {"what": "anion vacancy", "bonded_sites": ["Hf", "Hf", "Hf"], "nearest_dopant_A": 4.2, "nearest_vacancy_A": 3.0}, {"what": "anion vacancy", "bonded_sites": ["Hf", "Hf", "Hf"], "nearest_dopant_A": 3.7, "nearest_vacancy_A": 3.0}]}, "monoclinic (P2₁/c)": {"search": "PET-MAD relaxed 323 starts, of which 195 kept this phase, and r²SCAN+rVV10 refined 17.", "r²SCAN+rVV10": {"a_b_c_A": [5.31, 5.169, 5.199], "angles_deg": [90.0, 90.0, 98.6], "volume_per_cation_site_A3": 35.27, "by_element": {"Ho": {"coordination": 6.6, "bond_A": 2.276, "bader_charge_e": 2.2}, "Hf": {"coordination": 6.4, "bond_A": 2.116, "bader_charge_e": 2.71}, "O": {"coordination": 3.3, "bond_A": 2.137, "bader_charge_e": -1.37}}}, "r²SCAN": {"a_b_c_A": [5.334, 5.188, 5.209], "angles_deg": [90.0, 90.0, 98.8]}, "PBEsol": {"a_b_c_A": [5.313, 5.171, 5.198], "angles_deg": [90.0, 90.0, 99.0]}, "LDA": {"a_b_c_A": [5.258, 5.124, 5.156], "angles_deg": [90.0, 90.0, 98.9]}, "gap_eV": {"r²SCAN+rVV10": 4.26, "r²SCAN": 4.31, "PBEsol": 3.77, "LDA": 3.74, "HSE06": 5.39}, "last_filled_and_first_empty_levels'_shifts_from_the_polar_phase_eV": {"HSE06": [-0.05, -0.2]}, "lowest_sites_found": [{"what": "anion vacancy", "bonded_sites": ["Hf", "Ho", "Ho"], "nearest_dopant_A": 2.0, "nearest_vacancy_A": 5.5}, {"what": "anion vacancy", "bonded_sites": ["Hf", "Hf", "Hf"], "nearest_dopant_A": 3.8, "nearest_vacancy_A": 5.2}, {"what": "anion vacancy", "bonded_sites": ["Hf", "Hf", "Hf"], "nearest_dopant_A": 3.6, "nearest_vacancy_A": 5.2}]}, "antipolar orthorhombic (Pbca)": {"search": "PET-MAD relaxed 315 starts, of which 215 kept this phase, and r²SCAN+rVV10 refined 12.", "r²SCAN+rVV10": {"a_b_c_A": [5.242, 5.07, 5.12], "volume_per_cation_site_A3": 34.01, "by_element": {"Ho": {"coordination": 6.6, "bond_A": 2.282, "bader_charge_e": 2.2}, "Hf": {"coordination": 6.5, "bond_A": 2.124, "bader_charge_e": 2.72}, "O": {"coordination": 3.4, "bond_A": 2.143, "bader_charge_e": -1.38}}}, "r²SCAN": {"a_b_c_A": [5.253, 5.084, 5.134]}, "PBEsol": {"a_b_c_A": [5.237, 5.067, 5.116]}, "LDA": {"a_b_c_A": [5.193, 5.024, 5.071]}, "gap_eV": {"r²SCAN+rVV10": 4.45, "r²SCAN": 4.51, "PBEsol": 3.95, "LDA": 3.94, "HSE06": 5.57}, "last_filled_and_first_empty_levels'_shifts_from_the_polar_phase_eV": {"HSE06": [-0.13, -0.1]}, "lowest_sites_found": [{"what": "anion vacancy", "bonded_sites": ["Hf", "Ho", "Ho"], "nearest_dopant_A": 2.0, "nearest_vacancy_A": 2.8}, {"what": "anion vacancy", "bonded_sites": ["Hf", "Hf", "Hf", "Ho"], "nearest_dopant_A": 2.2, "nearest_vacancy_A": 2.8}, {"what": "anion vacancy", "bonded_sites": ["Hf", "Hf", "Hf"], "nearest_dopant_A": 3.6, "nearest_vacancy_A": 3.2}]}, "tetragonal (P4₂/nmc)": {"search": "PET-MAD relaxed 219 starts, of which 216 kept this phase, and r²SCAN+rVV10 refined 18.", "r²SCAN+rVV10": {"a_b_c_A": [5.138, 5.115, 5.106], "volume_per_cation_site_A3": 33.55, "by_element": {"Ho": {"coordination": 7.2, "bond_A": 2.316, "bader_charge_e": 2.22}, "Hf": {"coordination": 6.7, "bond_A": 2.135, "bader_charge_e": 2.73}, "O": {"coordination": 3.5, "bond_A": 2.158, "bader_charge_e": -1.38}}, "rms_shift_from_the_pure_phase_A": 0.35, "share_of_Hf_and_Zr_with_eight_bonds_of_those_that_vacancies_allow": 0.49}, "r²SCAN": {"a_b_c_A": [5.156, 5.128, 5.12]}, "PBEsol": {"a_b_c_A": [5.133, 5.111, 5.102]}, "LDA": {"a_b_c_A": [5.082, 5.069, 5.056]}, "gap_eV": {"r²SCAN+rVV10": 4.69, "r²SCAN": 4.72, "PBEsol": 4.14, "LDA": 4.1, "HSE06": 5.86}, "last_filled_and_first_empty_levels'_shifts_from_the_polar_phase_eV": {"HSE06": [0.06, 0.38]}, "note": "It's nearer to the cubic phase than to the tetragonal one, and that shift is from the cubic one.", "lowest_sites_found": [{"what": "anion vacancy", "bonded_sites": ["Hf", "Hf", "Hf", "Ho"], "nearest_dopant_A": 2.2, "nearest_vacancy_A": 3.6}, {"what": "anion vacancy", "bonded_sites": ["Hf", "Hf", "Hf", "Ho"], "nearest_dopant_A": 2.2, "nearest_vacancy_A": 3.6}, {"what": "anion vacancy", "bonded_sites": ["Hf", "Hf", "Hf", "Ho"], "nearest_dopant_A": 2.2, "nearest_vacancy_A": 5.7}]}, "non-polar orthorhombic (Pbcn)": {"search": "PET-MAD relaxed 507 starts, of which 0 kept this phase, and r²SCAN+rVV10 refined 2.", "not_found": "In r²SCAN+rVV10 it relaxed to a structure nearer to the tetragonal phase. It ended 0.34 Å rms from the pure tetragonal phase, with 2 atoms over 0.7 Å from its sites, and 23% of the way to the antipolar phase. That end lies at -26.4 meV per formula unit from the polar phase."}}, "r²SCAN+rVV10_structure_of_the_polar_phase": {"cell_A": [[10.414, 0.0, 0.0], [0.0, 10.191, 0.0], [0.0, 0.0, 10.239]], "fractional_positions": {"Ho": "0.0021 0.9942 0.9981; 0.2381 0.5119 0.2654; 0.5136 0.2328 0.2682; 0.4985 0.5002 0.5052; 0.4995 0.7519 0.7535; 0.7320 0.5059 0.2505", "Hf": "0.0134 0.0145 0.4862; 0.9848 0.2524 0.2473; 0.9819 0.2471 0.7452; 0.0185 0.5026 0.0008; 0.0079 0.5181 0.5038; 0.9850 0.7400 0.2445; 0.0105 0.7445 0.7597; 0.2369 0.0135 0.2472; 0.2237 0.0111 0.7372; 0.2544 0.2271 0.9822; 0.2608 0.2495 0.4911; 0.2393 0.5120 0.7459; 0.2677 0.7360 0.9994; 0.2711 0.7522 0.5000; 0.5088 0.0059 0.0108; 0.4956 0.0079 0.5166; 0.4823 0.2451 0.7562; 0.5142 0.5063 0.9964; 0.4861 0.7443 0.2430; 0.7581 0.0067 0.2385; 0.7328 0.0149 0.7635; 0.7663 0.2473 0.0020; 0.7629 0.2329 0.4999; 0.7374 0.5014 0.7548; 0.7623 0.7346 0.9861; 0.7534 0.7351 0.5007", "O": "0.1386 0.1428 0.1202; 0.1181 0.1514 0.3688; 0.1236 0.1481 0.6159; 0.1143 0.1404 0.8627; 0.0867 0.3975 0.1616; 0.1543 0.4097 0.4405; 0.0613 0.4193 0.6825; 0.1834 0.4006 0.9195; 0.1269 0.6549 0.1243; 0.1102 0.6567 0.3825; 0.1414 0.6493 0.6275; 0.1203 0.6313 0.8791; 0.0744 0.9085 0.1898; 0.1778 0.9152 0.4230; 0.0663 0.9034 0.6493; 0.1581 0.8763 0.8856; 0.3813 0.1252 0.1221; 0.3676 0.1047 0.3842; 0.3755 0.1276 0.6261; 0.3564 0.0969 0.8696; 0.3784 0.3622 0.3726; 0.3274 0.3602 0.6536; 0.4224 0.3374 0.9280; 0.3838 0.6086 0.1213; 0.3672 0.6339 0.3766; 0.3759 0.6248 0.6292; 0.3668 0.6052 0.8766; 0.3256 0.8534 0.1685; 0.4441 0.8538 0.4145; 0.3506 0.8834 0.6478; 0.4153 0.8505 0.9334; 0.6502 0.1333 0.1235; 0.6336 0.0831 0.3906; 0.6239 0.1423 0.6365; 0.6078 0.1350 0.8801; 0.5577 0.4075 0.1580; 0.6457 0.3595 0.4100; 0.5717 0.4024 0.6925; 0.6802 0.4024 0.9226; 0.6294 0.6545 0.1160; 0.6208 0.6615 0.3758; 0.6474 0.6225 0.6237; 0.6259 0.6312 0.8742; 0.5841 0.9081 0.1780; 0.6502 0.8854 0.6140; 0.6509 0.8930 0.9016; 0.8886 0.1163 0.1296; 0.8715 0.1213 0.3703; 0.8779 0.0952 0.6239; 0.8569 0.1231 0.8714; 0.8333 0.3484 0.1575; 0.9113 0.3585 0.4160; 0.8213 0.3453 0.6609; 0.9309 0.3473 0.9145; 0.8858 0.6150 0.1185; 0.8700 0.6180 0.3803; 0.8890 0.6526 0.6259; 0.8762 0.6079 0.8729; 0.8396 0.8601 0.1266; 0.8753 0.8743 0.4007; 0.8813 0.8649 0.8483"}}, "notes_on_the_results": {"doubts": ["The cell that is listed as the polar phase is strongly distorted, and lies 40% of the way to the tetragonal phase. The other energies count from it.", "In LDA, the polar phase relaxed to a structure nearer to the tetragonal phase. It ended 0.30 Å rms from the pure tetragonal phase, with 0 atoms over 0.7 Å from its sites, and 26% of the way to the polar phase.", "Of two searches for the stress-free antipolar phase, before any neutral vacancy was added, the less distorted cell was kept, which lay 13% of the way to another phase or variant. The other, at 35%, was 20 meV per formula unit lower in r²SCAN+rVV10.", "The cell that is listed as tetragonal is so only on average. It has distorted with the cell's own period, and only 49% of the Hf and Zr that could have eight bonds keep them. An undistorted tetragonal phase would lie higher."]}, "run_times": ["one phase's search with PET-MAD, and its r²SCAN+rVV10 relaxations in our DFT code, 20 runs (93 atoms): 1,056 to 9,184 s each on 8 vCPUs (AMD EPYC, AMD EPYC 9755, Intel Xeon).", "tighter r²SCAN+rVV10 relaxations of the phases in our DFT code, 12 runs (93 atoms): 72 to 121 s each on 8 vCPUs (AMD EPYC 9755).", "r²SCAN+rVV10 single points in our DFT code, with a search for lower electronic states and Bader charges (93 atoms): 1,576 s on 8 vCPUs (AMD EPYC 9755).", "the phases, bands and saddle relaxed again in r²SCAN, in our DFT code, with steps from PET-MAD (93 atoms): 307 s on 8 vCPUs (AMD EPYC 9755).", "tighter r²SCAN relaxations of the phases in our DFT code (93 atoms): 276 s on 8 vCPUs (AMD EPYC 9755).", "r²SCAN single points in our DFT code, with a search for lower electronic states (93 atoms): 568 s on 8 vCPUs (AMD EPYC 9755).", "the phases, bands and saddle relaxed again in PBEsol, in our DFT code, with steps from PET-MAD (93 atoms): 174 s on 8 vCPUs (AMD EPYC 9755).", "tighter PBEsol relaxations of the phases in our DFT code (93 atoms): 242 s on 8 vCPUs (AMD EPYC 9755).", "PBEsol single points in our DFT code, with a search for lower electronic states (93 atoms): 270 s on 8 vCPUs (AMD EPYC 9755).", "the phases, bands and saddle relaxed again in LDA, in our DFT code, with steps from PET-MAD (93 atoms): 381 s on 8 vCPUs (AMD EPYC 9755).", "tighter LDA relaxations of the phases in our DFT code (93 atoms): 150 s on 8 vCPUs (AMD EPYC 9755).", "LDA single points in our DFT code, with a search for lower electronic states (93 atoms): 257 s on 8 vCPUs (AMD EPYC 9755).", "HSE06 single points in our DFT code, with a search for lower electronic states (93 atoms): 40 s on one H100.", "r²SCAN+rVV10 single points in our DFT code, with a search for lower electronic states, 2 runs (93 atoms): 262 to 356 s each on 8 vCPUs (AMD EPYC 9755)."]}